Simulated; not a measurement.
{"film": "amorphous In–Zn oxide (In:Zn = 5:1)", "defect": "an oxygen vacancy", "method": "Plane-wave PAW DFT in VASP 6.6.1, with the potentials In_d, Ga_d_GW, Zn, O and H, at 450 eV, in a periodic amorphous cell of about 72 metal atoms, made self-consistent at the one k-point (¼, ¼, ¼). Each run begins with a rough one in PBEsol, which in a charged cell gives a BRMIX warning, as it starts from neutral atoms. Every run is a single point at a structure that r²SCAN relaxed in our DFT code, in a cell that a learned potential had quenched. A defect's structure is a minimum from a search about one site. It needn't be the lowest there, nor its charge the stable one. The cell has one defect for about 100 O, and a uniform background cancels any charge. Its O are matched to the perfect film's by the least movement, which also names any vacant site, and a distance from the defect is from the nearest of that site and its H. r²SCAN and LAK are meta-GGAs, and HSE06 is a screened hybrid. A shift is a core electron's binding energy, as XPS sees it, less its element's mean in the perfect cell. An initial-state shift has no hole, and is that of the depth of r²SCAN's 1s level, for the metals too. A shift with the hole comes from the cost in total energy of taking an electron from one atom's O 1s, In 3d, Ga 2p or Zn 2p shell and out of the cell, while the valence electrons relax, without spin, and the atoms and the other core electrons are held. That cost less the 1s level's depth is set against its mean over eight O, or two atoms of that metal, drawn at random from the perfect cell, and the difference is added to the initial-state shift. A defect's cell is aligned with the perfect one on the levels of the half of the atoms that lie furthest from the defect. The atoms described are any hydroxyl's O, the nearest metal to any H on metal and, where electrons are trapped, the nearby metal or pair of metals whose spheres gain most s electrons in r²SCAN. Beside an H, those must also match the metals that hold the electrons in our DFT code. If that leaves no O or no metal, the most changed one is added, which is that within 4 Å whose 1s level the defect moves most, up or down. In, Ga and Zn count as bonded to O within 2.65, 2.35 and 2.5 Å, and to H within 2.45, 2.2 and 2.25, and H to O within 1.3.", "film's_making": "The film is modelled by 7 cubic, periodic and stoichiometric cells of 174 atoms, with no surface and no hydrogen of their own. A learned potential cooled each from a melt, at 30 K/ps from 1,900 to 700 K, at no pressure. Most compositions were cooled more slowly, but those like this one then tend to crystallise. 1 more of this film's cells was dropped for beginning to crystallise. r²SCAN relaxed the cells to zero pressure, though a cube keeps a shear stress of about 1 GPa, and aged them: it put a vacancy (neutral, and +2) or a proton at each O, or a hydride beside each metal atom, relaxed, undid that and relaxed again, and kept any form that was over 0.04 eV lower with no O–O or metal–metal bond. A wider search can still find lower ones. A sputtered or ALD film isn't made so, and its structure may differ.", "known_errors": "An initial-state shift can have the wrong sign beside a defect: in our first 450 or so defects, r²SCAN's hole added 0.4 to 1.0 eV at a hydroxyl, and took 0.3 to 1.0 eV from a metal with trapped electrons, 0.2 ± 0.1 from a hydride's metal and 0.1 ± 0.2 from an O beside a vacancy. Beside a charged defect that was alone, with no free carriers, the shifts would be roughly 0.2 eV higher for each positive charge and lower for each negative one, which can be 100% of them, and that isn't added. The few drawn atoms leave the zero of the shifts with a hole unsure by about 0.04 eV, or 8% of a shift of 0.5 eV. In five defects' cells, a cutoff of 600 eV or four k-points moved r²SCAN's shifts by at most 0.01 eV, or 2% of their mean size. Between gases, such shifts were within about 5% of those of PySCF with all electrons, though each metal had only two or three gases. No larger cell was tried, and no second code has repeated a film.", "lab_check": "Against hydroxyls' measured O 1s shifts in eight crystalline hydroxides and oxyhydroxides, r²SCAN's were 14% (0.16 eV) off on average, mostly too small, which passes our bar of 25%. LAK's and HSE06's were 12% off. In amorphous InGaZnO₄, ZnGa₂O₄ and ZnAl₂O₄, seven separations of O 1s from a metal's line, less the same in that metal's own oxide, were 92% (0.23 eV) off in r²SCAN, which misses that bar, though the sources themselves scatter by 0.1 to 0.3 eV. The shifts of metal–metal bonds in GaSe and InSe had the right sign and were 33% too small, but are too few for a test. No shift at a vacancy or a hydride was checked.", "series": "XPS shifts: oxygen vacancies in amorphous In–Zn oxide (In:Zn = 5:1)", "cell": {"name": "cell 4, site 123", "atoms_with_no_defect": "In60 Zn12 O102", "side_Å": 13.25, "film's_density_g/cm³": 6.63}, "charge": "+2", "metals_about_the_vacant_site_in_the_perfect_film": "In3Zn", "atoms_within_4_Å_of_the_defect_or_described_below,_by_their_numbers_in_this_cell,_xyz_in_Å": "the vacant site: 0.00 0.00 0.00; Zn 61: 0.26 1.07 0.74; O 137: 0.52 -1.01 -1.08; O 97: -1.33 0.10 1.09; In 37: -1.50 -1.46 -0.84; O 162: 2.19 0.52 0.52; In 16: 1.66 -1.65 0.60; In 19: -0.26 2.13 -1.88; O 75: 0.69 2.87 -0.13; O 104: 0.92 -1.10 2.67; Zn 62: -2.91 1.17 0.54; O 74: 0.72 1.93 2.51; O 171: 1.58 1.26 -2.60; O 119: -2.22 2.38 -0.96; In 22: -1.14 -0.44 3.16; O 99: -1.23 0.67 -3.09; O 169: -3.26 -0.36 -0.95; In 53: 1.17 -0.82 -3.14; O 98: -1.83 -2.98 0.46; In 55: 3.35 0.36 -1.29; In 10: 2.48 2.66 1.19; O 138: 3.36 -1.81 -0.82; O 140: -1.67 -2.24 -2.82", "about_this_form": ["The film doesn't go back once this defect is undone, so its changes include a lasting rearrangement."], "atoms": [{"line": "O 1s of atom 119", "is": "the most changed O within 4 Å", "neighbours_(and_how_many_O_each_metal_has)": "Zn at 2.05 Å (5 O), In at 2.14 Å (5 O), In at 2.17 Å (6 O), In at 2.17 Å (5 O)", "from_the_defect_Å": 3.39, "in_the_perfect_film": "In at 2.11 Å (6 O), Zn at 2.14 Å (5 O), In at 2.15 Å (5 O), In at 2.20 Å (6 O)", "moved_from_there_Å": 0.34, "initial-state_shift_in_r²SCAN_eV": 0.39, "of_which_the_change_from_the_perfect_film_eV": 0.64, "shift_with_the_hole_eV": {"r²SCAN": 0.42, "LAK": 0.45, "HSE06": 0.43}}, {"line": "Zn 2p of atom 61", "is": "the most changed metal within 4 Å", "neighbours": "O at 1.89, 2.02, 2.03 and 2.05 Å; nearest metal In at 2.77 Å", "from_the_defect_Å": 1.33, "in_the_perfect_film": "O at 1.91, 1.93, 1.93 and 2.04 Å; nearest metal In at 2.76 Å", "moved_from_there_Å": 0.76, "initial-state_shift_in_r²SCAN_eV": 0.85, "of_which_the_change_from_the_perfect_film_eV": 0.81, "shift_with_the_hole_eV": {"r²SCAN": 0.67, "LAK": 0.71, "HSE06": 0.68}}], "other_atoms_within_4_Å": {"columns": "the atom (and its neighbours), its distance from the defect in Å, its initial-state shift in r²SCAN, and the change in that from the perfect film, in eV", "rows": ["O 137 (In3, was In4) 1.57 0.26 0.27", "O 97 (In2Zn2) 1.72 0.42 0.13", "In 37 (5 O, was 6 O) 2.26 -0.42 0.10", "O 162 (In3Zn, was In5) 2.31 0.43 0.11", "In 16 (5 O) 2.42 0.49 -0.01", "In 19 (5 O, was 6 O) 2.86 0.31 0.54", "O 75 (In3Zn) 2.96 0.33 0.21", "O 104 (In3Zn) 3.03 0.49 0.03", "Zn 62 (5 O) 3.18 -0.14 0.30", "O 74 (In3Zn, was In2Zn) 3.25 0.30 0.50", "O 171 (In4) 3.29 0.39 -0.02", "In 22 (5 O) 3.39 0.00 -0.04", "O 99 (In3, was In4) 3.39 -0.24 -0.17", "O 169 (In2Zn2) 3.42 -0.20 0.05", "In 53 (5 O) 3.45 0.45 -0.07", "O 98 (In2Zn) 3.52 -0.77 -0.28", "In 55 (6 O, was 5 O) 3.61 0.41 0.11", "In 10 (6 O) 3.83 0.16 0.06", "O 138 (In4, was In3) 3.90 0.26 0.13", "O 140 (In3) 3.97 -0.17 -0.33"]}, "initial-state_shifts_in_r²SCAN_of_the_cell's_101_O": {"mean_change_from_the_perfect_film_of_the_13_within_4_Å_eV": 0.1, "greatest_eV": {"here": 0.78, "at_the_same_sites_in_the_perfect_film": 0.88}, "number_over_+0.8_eV": {"here": 0, "at_the_same_sites_in_the_perfect_film": 1}}, "rough_addition_to_the_shifts_beside_the_defect_if_it_were_alone,_with_no_background_or_free_carriers,_as_a_point_charge_in_the_film's_calculated_static_permittivity_eV": 0.33, "mean_seconds_for_one_hole_on_16_vCPUs,_with_the_last_two_starting_from_r²SCAN's_orbitals": {"the start in PBEsol": 223, "r²SCAN": 367, "LAK": 482, "HSE06": 2393}, "run_times": ["r²SCAN ground state, with core levels and field gradients, in VASP, 2 runs (173 to 174 atoms): 573 to 752 s each on 16 vCPUs (AMD EPYC, Intel Xeon).", "single points with a core hole in r²SCAN, then LAK, then HSE06, in VASP, 2 runs (173 atoms): 2,518 to 4,417 s each on 16 vCPUs (AMD EPYC, Intel Xeon).", "LAK ground state, with core levels and field gradients, in VASP (173 atoms): 859 s on 16 vCPUs (AMD EPYC).", "HSE06 ground state, with core levels and field gradients, in VASP (173 atoms): 3,040 s on 16 vCPUs (Intel Xeon)."]}